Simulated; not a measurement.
{"formula": "YSn5", "space_group": "Cmmm", "property": "relaxed structure and formation energy", "method": {"name": "r²SCAN", "program": "dft", "known_error": "On alloys and other crystals with few anions or none in our tests, it missed measured formation enthalpies by 0.05 eV per atom and volumes by 1.5% on average. Its competing phases and elements may have used any of our builds. Put on one zero, their energies agreed within 0.13 meV per atom in nine of ten, but about one magnetic run in fifty ended in another state."}, "notes": ["A learned potential took the relaxation's first steps, and DFT finished it. No distortion of lower symmetry was looked for, except any that an order of spins or orbitals brings, so the crystal may be unstable against one.", "The values with spin–orbit coupling rest on a further run, with no atom moved. All the others leave it out.", "The hull is built from a list of measured and predicted phases of these elements, in the same method. Most of those were relaxed by a learned potential and then loosely by DFT, which in a few left the potential's cell as it was.", "In our tests the cohesive energies of 22 transition metals missed by 0.4 eV per atom on average, and a compound carries its elements' errors in proportion.", "The states at the Fermi level are averaged over about 0.1 eV.", "A label such as Sn1 counts that element's sites, in the structure's order.", "The formation energy is relative to hcp Y (ferromagnetic in r²SCAN, unlike the real metal; the moments lower that metal by about 40 meV per Y atom) and grey Sn.", "Our list of phases has no other structure of this formula, so none was compared.", "r²SCAN puts grey tin, the reference for Sn, about 0.1 eV per atom too far below white tin, the metal (against the real difference in Mehl et al., arXiv:2010.07168). So a metal's formation energy can be about 0.1 eV too high for each Sn atom, as our fit to measured intermetallics also finds, with a wide scatter. That changes its energy above the hull only where elemental Sn is a competing phase."], "structure": {"cell": {"a": 4.514, "b": 15.776, "c": 4.497}, "sites": [["Y", "2a", 0, 0, 0], ["Sn", "2c", 0.5, 0, 0.5], ["Sn", "4i", 0, 0.3448, 0], ["Sn", "4j", 0, 0.17, 0.5]], "relaxed_in": "r²SCAN", "before_relaxation": {"source": "a calculated one from the Alexandria database", "space_group": "Cmmm", "cell": {"a": 4.622, "b": 15.342, "c": 4.554}, "sites": [["Y", "2a", 0, 0, 0], ["Sn", "2c", 0.5, 0, 0.5], ["Sn", "4i", 0, 0.342, 0], ["Sn", "4j", 0, 0.1691, 0.5]]}}, "values": {"formation_energy_eV_per_atom": -0.161, "energy_above_hull_meV_per_atom": 159, "cohesive_energy_eV_per_atom": 3.56, "band_gap_eV": 0.0, "states_at_fermi_level_per_eV_per_atom": 0.54, "unenhanced_sommerfeld_coefficient_mJ_per_K2_per_mol_of_atoms": 1.27, "density_g_per_cm3": 7.08, "volume_Å3_per_atom": 26.69, "magnetic_order": "none", "formation_energy_with_spin_orbit_eV_per_atom": -0.158, "band_gap_with_spin_orbit_eV": 0.0, "states_at_fermi_level_with_spin_orbit_per_eV_per_atom": 0.54, "dimensions_of_bonding": 3, "is_polar": false, "nearest_neighbours_Å": {"Sn–Sn": 3.19, "Y–Sn": 3.19}, "neighbours": {"Y": "12 Sn (4 at 3.19, 4 at 3.33 and 4 at 3.50 Å) [cuboctahedron]", "Sn1": "4 Y at 3.19 Å and 8 Sn (4 at 3.32 and 4 at 3.51 Å) [cuboctahedron]", "Sn2": "8 Sn (4 at 3.19, 2 at 3.32 and 2 at 3.56 Å) and 2 Y at 3.33 Å", "Sn3": "10 Sn at 3.19 to 3.56 Å and 2 Y at 3.50 Å"}, "lowest_mixture_of_other_formulas": [{"formula": "Y2Sn5", "space_group": "Pmmn", "share_of_atoms": 0.583, "formation_energy_eV_per_atom": -0.549, "structure_is_by_analogy": true}, {"formula": "Sn", "share_of_atoms": 0.417}], "energy_above_that_mixture_meV_per_atom": 159}, "notes_on_the_results": {"notes": ["No moments survive from a start with parallel spins."]}, "run_times": {"relaxation_and_ground_state": ["The learned potential PET-MAD, first guess at the structure, which DFT may not use (6 atoms): 14 s on 4 vCPUs (AMD EPYC).", "r²SCAN single point, 3 runs (6 atoms): from 15 s (64 k-points, spin-polarised) to 22 s (224 k-points, spin-polarised, light settings) on 4 vCPUs (Intel Xeon), summing to 52 s.", "r²SCAN relaxation, 2 runs (6 atoms): 8 s (280 k-points, 6 steps) and 17 s (576 k-points, 7 steps) on 16 vCPUs.", "r²SCAN single point with band energies (6 atoms, 280 k-points, bands at 262 k-points): 8 s on 16 vCPUs (Intel Xeon).", "r²SCAN single point with density of states (6 atoms, 189 k-points, 1,512-point k-mesh for the density of states): 11 s on 16 vCPUs (Intel Xeon).", "r²SCAN+SOC single point with density of states (6 atoms, 189 k-points, 1,512-point k-mesh for the density of states): 27 s on 16 vCPUs (Intel Xeon).", "Together these used 23 vCPU-minutes."]}}